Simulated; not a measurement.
{"formula": "YAgMo2O8", "space_group": "P-1", "property": "relaxed structure and formation energy", "method": {"name": "r²SCAN", "program": "dft", "known_error": "On oxides and halides in our tests, it missed measured formation enthalpies by 0.07 eV per atom and volumes by 1% on average. Its competing phases and elements may have used any of our builds. Put on one zero, their energies agreed within 0.13 meV per atom in nine of ten, but about one magnetic run in fifty ended in another state."}, "notes": ["A learned potential took the relaxation's first steps, and DFT finished it. No distortion of lower symmetry was looked for, except any that an order of spins or orbitals brings, so the crystal may be unstable against one.", "The hull is built from a list of measured and predicted phases of these elements, in the same method. Most of those were relaxed by a learned potential and then loosely by DFT, which in a few left the potential's cell as it was.", "In our tests the cohesive energies of 22 transition metals missed by 0.4 eV per atom on average, and a compound carries its elements' errors in proportion.", "A label such as O1 counts that element's sites, in the structure's order.", "The formation energy is relative to fcc Ag, hcp Y (ferromagnetic in r²SCAN, unlike the real metal; the moments lower that metal by about 40 meV per Y atom), bcc Mo and O₂ molecules.", "r²SCAN puts Cu's and Ag's filled d levels too high, so such a compound's gap is typically 0.8 to 1.5 eV too narrow, and can close."], "structure": {"cell": {"a": 5.415, "b": 5.722, "c": 6.156, "alpha": 114.01, "beta": 109.6, "gamma": 96.21}, "sites": [["Ag", "1a", 0, 0, 0], ["Y", "1e", 0.5, 0.5, 0], ["Mo", "2i", 0.2521, 0.7243, 0.5357], ["O", "2i", 0.1186, 0.5081, 0.7017], ["O", "2i", 0.2246, 0.037, 0.7264], ["O", "2i", 0.3056, 0.7393, 0.2739], ["O", "2i", 0.4245, 0.2885, 0.2605]], "relaxed_in": "r²SCAN", "before_relaxation": {"source": "a calculated one from the Alexandria database", "space_group": "P-1", "cell": {"a": 5.564, "b": 5.883, "c": 6.213, "alpha": 113.85, "beta": 109.31, "gamma": 97.44}, "sites": [["Ag", "1a", 0, 0, 0], ["Y", "1e", 0.5, 0.5, 0], ["Mo", "2i", 0.2541, 0.7225, 0.5402], ["O", "2i", 0.1261, 0.499, 0.6955], ["O", "2i", 0.2328, 0.0361, 0.725], ["O", "2i", 0.3062, 0.726, 0.2716], ["O", "2i", 0.4211, 0.2806, 0.2535]]}}, "values": {"formation_energy_eV_per_atom": -2.287, "energy_above_hull_meV_per_atom": 37, "cohesive_energy_eV_per_atom": 5.7, "band_gap_eV": 2.05, "gap_is_direct": false, "least_direct_gap_eV": 2.3, "density_g_per_cm3": 5.45, "volume_Å3_per_atom": 13.11, "magnetic_order": "none", "dimensions_of_bonding": 3, "is_polar": false, "nearest_neighbours_Å": {"Mo–O": 1.75, "Ag–O": 2.27, "Y–O": 2.28}, "neighbours": {"Ag": "8 O (4 at 2.27 to 2.44 and 4 at 2.92 to 2.95 Å) [distorted AgO₈ cube]", "Y": "8 O at 2.28 to 2.47 Å [YO₈ cube]", "Mo": "5 O at 1.75 to 2.10 Å [distorted MoO₅ square pyramid]", "O1": "2 Mo at 1.95 and 2.10 Å, 1 Y at 2.28 Å and 1 Ag at 2.95 Å", "O2 and O4": "1 Mo at 1.75 to 1.81 Å, 1 Y at 2.43 to 2.47 Å and 1 Ag at 2.27 to 2.44 Å", "O3": "1 Mo at 1.76 Å, 1 Y at 2.33 Å and 1 Ag at 2.92 Å"}, "shortest_distances_of_other_pairs_Å": {"Mo–Mo": 3.32, "Ag–Mo": 3.45, "Y–Mo": 3.52, "Ag–Y": 3.72}, "lowest_mixture_of_other_formulas": [{"formula": "Y2Mo3O12", "space_group": "C2/c", "share_of_atoms": 0.708, "formation_energy_eV_per_atom": -2.729, "structure_is_by_analogy": true}, {"formula": "Ag2MoO4", "space_group": "Fd-3m", "share_of_atoms": 0.292, "formation_energy_eV_per_atom": -1.314, "structure_is_from": "the Materials Project"}], "energy_above_that_mixture_meV_per_atom": 29}, "notes_on_the_results": {"notes": ["Through its 8 O, Ag shares edges with 4 Y and 2 Mo, and corners with 6 Mo. Through its 8 O, Y shares edges with 4 Ag and 2 Mo, and corners with 6 Mo. Through its 5 O, Mo shares edges with 1 Ag, 1 Y and 1 Mo, and corners with 3 Ag and 3 Y.", "The crystal lies 37 meV per atom above another structure of this formula, one built by analogy with a form of YAgW₂O₈, in space group C2/m. That structure has a formation energy of −2.324 eV per atom and 12.6 Å³ per atom, and is listed with 24 atoms in its primitive cell. On its own mesh of k-points, that structure's gap is 2.6 eV in r²SCAN.", "No moments survive from a start with parallel spins.", "The band gap is indirect, from the zone-boundary point k = (0.5, 0, 0) to the zone-boundary point k = (0, 0.5, 0). The least direct gap lies at a point near k = (0.18, −0.57, 0.05). Here k is in the reciprocal axes of the conventional cell."]}, "run_times": {"relaxation_and_ground_state": ["The learned potential PET-MAD, first guess at the structure, which DFT may not use (12 atoms): 18 s on 4 vCPUs (AMD EPYC).", "r²SCAN single point (12 atoms, 64 k-points, spin-polarised): 14 s on 4 vCPUs (AMD EPYC).", "r²SCAN single point (12 atoms, 294 k-points): 10 s on 16 vCPUs (AMD EPYC).", "r²SCAN relaxation (12 atoms, 64 k-points, 8 steps): 8 s on 16 vCPUs (AMD EPYC).", "r²SCAN single point with band energies (12 atoms, 64 k-points, bands at 204 k-points): 10 s on 16 vCPUs (AMD EPYC).", "r²SCAN single point with band energies, 2 runs (12 atoms, 64 k-points): 12 s (bands at 30 k-points) and 14 s (bands at 59 k-points) on 4 vCPUs (AMD EPYC).", "Together these used 11 vCPU-minutes."]}}